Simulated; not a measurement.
{"formula": "Sr4O3F2", "space_group": "C2/m", "property": "elastic stiffness", "method": {"name": "r²SCAN, from the stresses under strains of about 1% with the atoms relaxed, at 0 K", "program": "dft", "known_error": "In our tests of r²SCAN on semiconductors and insulators without moments, the bulk modulus was typically 6% from the measured one (167 crystals), and the shear modulus 4%, mostly too high (57)."}, "notes": ["The constants are the independent ones, in Voigt's notation, with x along a and y in the plane of a and b.", "The first three moduli are a polycrystal's, as Hill's means of Reuss's and Voigt's bounds, and they give the sound speeds and the Debye temperature. The hydrostatic bulk modulus is a single crystal's, in the limit of zero pressure. The minimum conductivity is Cahill's estimate of what vibrations alone would carry in the same solid fully disordered, at high temperature, and isn't the crystal's.", "An elastically stable crystal can still have unstable vibrations.", "The remaining notes are on the crystal's structure and ground state.", "The gap in r²SCAN is typically 20 to 30% too narrow, by our tests."], "structure": {"cell": {"a": 12.256, "b": 3.626, "c": 9.265, "beta": 124.14}, "sites": [["Sr", "4i", 0.2321, 0, 0.2953], ["Sr", "4i", 0.4093, 0, 0.1099], ["O", "2a", 0, 0, 0], ["O", "4i", 0.2007, 0, 0.8166], ["F", "4i", 0.3634, 0, 0.62]], "relaxed_in": "r²SCAN", "starting_structure": "a calculated one from the Alexandria database"}, "values": {"bulk_modulus_GPa": 67.7, "shear_modulus_GPa": 31.8, "young_modulus_GPa": 82.5, "poisson_ratio": 0.3, "elastically_stable": true, "elastic_constants_GPa": {"C11": 113, "C12": 40.3, "C13": 48.7, "C22": 138, "C23": 36.4, "C33": 114, "C44": 23.8, "C55": 23.2, "C66": 41.1, "C15": -7.8, "C25": -5.4, "C35": -5.0, "C46": -7.5}, "density_g_per_cm3": 4.25, "hydrostatic_bulk_modulus_GPa": 66.8, "bulk_modulus_bounds_GPa": [66.8, 68.5], "shear_modulus_bounds_GPa": [30.0, 33.7], "universal_anisotropy_index": 0.64, "bulk_over_shear_modulus": 2.13, "young_moduli_along_x_y_z_GPa": [86.7, 120, 90.4], "linear_compressibilities_along_x_y_z_per_TPa": [5.24, 4.47, 5.26], "longitudinal_sound_speed_km_per_s": 5.09, "transverse_sound_speed_km_per_s": 2.74, "mean_sound_speed_km_per_s": 3.05, "debye_temperature_K": 341, "minimum_lattice_thermal_conductivity_W_per_m_K": 0.83}, "ground_state": {"method": "r²SCAN", "program": "dft", "energy_above_hull_meV_per_atom": 81, "magnetic_order": "none"}, "run_times": {"this_property": ["r²SCAN relaxation in a fixed cell for the elastic constants, 9 runs (9 atoms, 108 k-points): from 8 s to 12 s (both of those: 4 steps) on 16 vCPUs (AMD EPYC), summing to 87 s."]}}